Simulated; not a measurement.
{"formula": "YAg2In", "space_group": "Fm-3m", "property": "surface energy and work function", "of": {"face": "(1 1 0)", "termination": "YAg2In, with YAg2In at 2.46 Å beneath it as cut"}, "method": {"name": "r²SCAN on a slab", "program": "dft", "known_error": "In our r²SCAN tests, work functions were 0.2 eV too low on average and up to 0.7 (37 faces of 16 crystals), and five elements' mean surface energies within 21% of measurement; compounds' are untested."}, "notes": ["The surface stress is rough: in our test on one face of a metal, it went from 0.8 to 1.9 N/m with the mesh and the thickness.", "The cut breaks 11.7 Ag–Ag (3.48 Å), 11.7 Ag–In (3.01 Å), 11.7 Y–Ag (3.01 Å) and 11.7 Y–In (3.48 Å) bonds per nm², for the two new faces together.", "The slab is bare and stoichiometric. A learned potential (PET-OMat) chose its cut and starting positions, from which r²SCAN relaxed it. A reconstruction may have been missed, and no other thickness was tried."], "values": {"surface_energy_J_per_m2": 1.14, "work_function_eV": 3.82, "tensile_surface_stress_averaged_over_directions_N_per_m": 1.7, "outer_atoms_move_out_from_slab_middle_A": {"Y": 0.05, "Ag": 0.04, "In": -0.04}}, "structure": {"cell": {"a": 6.952}, "sites": [["Y", "4a", 0, 0, 0], ["Ag", "8c", 0.25, 0.25, 0.25], ["In", "4b", 0.5, 0.5, 0.5]], "relaxed_in": "r²SCAN", "starting_structure": "a measured one from the Crystallography Open Database", "slab": {"atoms": 24, "thickness_A": 14.7, "surface_cell": {"a": 4.92, "b": 6.95, "gamma": 90.0}}}, "ground_state": {"method": "r²SCAN", "program": "dft", "energy_above_hull_meV_per_atom": 0, "magnetic_order": "none"}, "run_times": {"this_property": ["The learned potential PET-OMat, first guess at the structure, which DFT may not use (4 atoms): 11 s on 4 vCPUs (AMD EPYC).", "The learned potential PET-OMat, screening and relaxations of candidate slabs, 3 runs (at most 112 atoms): from 51 s (1 face) to 74 s (8 faces) on 16 vCPUs, summing to 2.9 min.", "r²SCAN relaxation in a fixed cell, 6 runs (cell with vacuum): from 17 s (16 atoms, 64 k-points, 4 steps) to 93 s (32 atoms, 40 k-points, 6 steps) on 16 vCPUs (AMD EPYC), summing to 4.6 min.", "r²SCAN single point, 8 runs: from 17 s (16 atoms, 121 k-points, cell with vacuum) to 82 s (32 atoms, 77 k-points, cell with vacuum) on 16 vCPUs (AMD EPYC), summing to 5.2 min.", "r²SCAN single point, 3 runs (4 atoms): from 16 s (2,299 k-points) to 27 s (2,376 k-points) on 4 vCPUs (AMD EPYC), summing to 69 s.", "Together these used 3.5 vCPU-hours.", "These runs were for 6 cuts of its faces together."]}}